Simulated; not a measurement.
{"formula": "Gd2W2O9", "space_group": "P-1", "property": "relaxed structure and formation energy", "method": {"name": "r²SCAN", "program": "dft", "known_error": "On oxides and halides in our tests, it missed measured formation enthalpies by 0.07 eV per atom and volumes by 1% on average. Its competing phases and elements may have used any of our builds. Put on one zero, their energies agreed within 0.13 meV per atom in nine of ten, but about one magnetic run in fifty ended in another state."}, "notes": ["The values with spin–orbit coupling rest on a further run, with no atom moved and the spins started along c. All the others leave it out.", "The hull is built from a list of measured and predicted phases of these elements, in the same method. Most of those were relaxed by a learned potential and then loosely by DFT, which in a few left the potential's cell as it was.", "In our tests the cohesive energies of 22 transition metals missed by 0.4 eV per atom on average, and a compound carries its elements' errors in proportion.", "A label such as Gd1 counts that element's sites, in the structure's order.", "The formation energy is relative to ferromagnetic hcp Gd, bcc W and O₂ molecules.", "The relaxed crystal is itself among the listed phases, one from the Materials Project.", "In a wide-gap oxide of Ti, V, Nb, Ta, Mo or W, the gap in r²SCAN is typically 0 to 15% below the measured edge of absorption, by our tests.", "r²SCAN can choose the wrong magnetic order, or give one to a crystal that really has none."], "caution": "Some of these results are doubtful; see the notes after them.", "values": {"formation_energy_eV_per_atom": -2.957, "energy_above_hull_meV_per_atom": 22, "cohesive_energy_eV_per_atom": 6.77, "band_gap_eV": 3.44, "gap_is_direct": true, "least_direct_gap_eV": 3.44, "density_g_per_cm3": 8.37, "volume_Å3_per_atom": 12.61, "magnetic_order": "antiferromagnetic", "kind_of_order_is_decided_in_this_method": false, "net_moment_μB_per_formula_unit": 0.0, "formation_energy_with_spin_orbit_eV_per_atom": -2.948, "band_gap_with_spin_orbit_eV": 3.41, "dimensions_of_bonding": 3, "is_polar": false, "nearest_neighbours_Å": {"W–O": 1.79, "Gd–O": 2.33}, "neighbours": {"Gd1": "9 O at 2.42 to 2.58 Å [1 more O at 3.39 Å]", "Gd2": "9 O at 2.33 to 2.59 Å [1 more O at 3.41 Å]", "W1": "6 O at 1.79 to 2.21 Å [WO₆ octahedron, uneven bonds, angles 70 to 106°]", "W2": "5 O at 1.80 to 1.92 Å [WO₅ trigonal bipyramid]", "O1, O2, O3 and O8": "1 W at 1.79 to 1.81 Å and 2 Gd at 2.35 to 2.59 Å", "O4 and O6": "1 W at 1.92 to 1.97 Å and 3 Gd at 2.36 to 2.52 Å", "O5": "1 W at 1.79 Å and 1 Gd at 2.33 Å", "O7": "2 W at 1.88 and 2.21 Å (135° apart) and 2 Gd at 2.50 and 2.58 Å", "O9": "2 W at 1.89 and 2.09 Å (128° apart) and 1 Gd at 2.41 Å"}, "shortest_distances_of_other_pairs_Å": {"Gd–W": 3.28, "W–W": 3.58, "Gd–Gd": 3.75}, "lowest_mixture_of_other_formulas": [{"formula": "Gd2W3O12", "space_group": "C2/c", "share_of_atoms": 0.654, "formation_energy_eV_per_atom": -2.836, "structure_is_from": "the Materials Project"}, {"formula": "Gd2WO6", "space_group": "P2/c", "share_of_atoms": 0.346, "formation_energy_eV_per_atom": -3.247, "structure_is_by_analogy": true}], "energy_above_that_mixture_meV_per_atom": 22}, "measured": ["Measured on Gd2W2O9 (P21/c): formation enthalpy -3.026 eV/atom (298 K).", "Measured on Gd2W2O9 (P21/c): formation enthalpy -3795 kJ/mol (298 K).", "Measured on Gd2W2O9 (P21/c): formation enthalpy -3795 kJ/mol, or -3.026 eV/atom (298 K)."], "structure": {"cell": {"a": 6.753, "b": 7.064, "c": 7.338, "alpha": 71, "beta": 84.47, "gamma": 82.85}, "sites": [["Gd", "2i", 0.1161, 0.283, 0.3842], ["Gd", "2i", 0.3503, 0.7382, 0.8437], ["W", "2i", 0.2262, 0.2657, 0.945], ["W", "2i", 0.3421, 0.7939, 0.3635], ["O", "2i", 0.0017, 0.7591, 0.9049], ["O", "2i", 0.1399, 0.6444, 0.3722], ["O", "2i", 0.1706, 0.4888, 0.7476], ["O", "2i", 0.184, 0.9085, 0.5404], ["O", "2i", 0.2339, 0.0611, 0.8499], ["O", "2i", 0.3157, 0.4285, 0.0892], ["O", "2i", 0.3519, 0.0662, 0.2165], ["O", "2i", 0.4633, 0.3007, 0.4689], ["O", "2i", 0.4694, 0.738, 0.1432]], "relaxed_in": "r²SCAN", "before_relaxation": {"source": "a calculated one from the Materials Project", "space_group": "P-1", "cell": {"a": 6.815, "b": 7.195, "c": 7.432, "alpha": 69.98, "beta": 84.93, "gamma": 83.18}, "sites": [["Gd", "2i", 0.1169, 0.2807, 0.3842], ["Gd", "2i", 0.3469, 0.7414, 0.8453], ["W", "2i", 0.228, 0.2659, 0.9426], ["W", "2i", 0.3422, 0.7919, 0.3628], ["O", "2i", 0.0025, 0.7718, 0.906], ["O", "2i", 0.1389, 0.6394, 0.3761], ["O", "2i", 0.165, 0.5031, 0.7523], ["O", "2i", 0.1842, 0.9128, 0.5318], ["O", "2i", 0.2323, 0.0776, 0.826], ["O", "2i", 0.3148, 0.4258, 0.0917], ["O", "2i", 0.358, 0.0635, 0.2032], ["O", "2i", 0.4641, 0.3015, 0.4628], ["O", "2i", 0.4696, 0.7291, 0.1448]]}}, "notes_on_the_results": {"notes": ["DFT reaches this structure both by itself and after a learned potential has taken the relaxation's first steps. No distortion of lower symmetry was looked for, except any that an order of spins or orbitals brings, so the crystal may be unstable against one.", "The lowest orders that were compared lie within 1 meV per magnetic atom of each other, so in this method the crystal would order only below about 10 K, if at all, unless other pairs of spins couple more strongly.", "Through its 9 O, Gd1 shares faces with 2 Gd and 1 W, edges with 2 Gd and 2 W, and corners with 2 Gd and 3 W. Through its 9 O, Gd2 shares faces with 2 Gd and 1 W, edges with 1 Gd and 2 W, and corners with 2 Gd and 4 W. Through its 6 O, W1 shares faces with 2 Gd, an edge with 1 Gd, and corners with 3 Gd and 2 W (W–O–W 128 to 135°). Through its 5 O, W2 shares edges with 3 Gd, and corners with 4 Gd and 2 W (W–O–W 128 to 135°).", "Another structure of this formula, one from the Materials Project in space group P2_1/c, lies 22 meV per atom below the crystal. That structure has a formation energy of −2.979 eV per atom and 12.4 Å³ per atom, and is listed with 52 atoms in its primitive cell. On its own mesh of k-points, that structure's gap is 3.6 eV in r²SCAN (a full calculation may find another magnetic order, and a gap that differs by about 1 eV).", "The magnetic order is undecided, since the lowest states are too close to rank with confidence.", "The band gap is direct, at the zone-boundary point k = (0, 0, 0.5). The valence bands are as high at a point near k = (0.06, −0.03, 0.37), to within 0.01 eV. Here k is in the reciprocal axes of the conventional cell."]}, "run_times": {"relaxation_and_ground_state": ["The learned potential PET-OMat, first guess at the structure, which DFT may not use (26 atoms): 10 s on 4 vCPUs (AMD EPYC).", "r²SCAN single point, 45 runs (spin-polarised): from 10 s (26 atoms, 36 k-points, light settings) to 65 s (26 atoms, 120 k-points) on 16 vCPUs, summing to 18 min.", "r²SCAN relaxation, 2 runs (26 atoms, spin-polarised, 7 steps): 23 s (36 k-points) and 28 s (3×3×3 k-mesh) on 16 vCPUs (AMD EPYC).", "r²SCAN single point with band energies, 3 runs (26 atoms, spin-polarised): from 26 s (3×3×3 k-mesh, bands at 14 k-points) to 2.3 min (120 k-points, bands at 140 k-points) on 16 vCPUs (AMD EPYC), summing to 4.0 min.", "r²SCAN+SOC single point with band energies (26 atoms, 3×3×3 k-mesh, bands at 14 k-points): 6.6 min on 16 vCPUs (AMD EPYC).", "Together these used 7.8 vCPU-hours."]}}